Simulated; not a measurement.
{"formula": "CdP2", "space_group": "I4_122", "property": "point defect", "of": {"defect": "interstitial H"}, "method": {"name": "r²SCAN supercell at one k-point, searched from several starting structures in PBEsol, corrected for its size, and set against HSE06's band edges", "program": "VASP 6.6.1, with our DFT code for the band edges and the permittivity, and pydefect 0.10.1 for the correction", "known_error": "Hydrogen's levels were 0.07 eV from measured ones on average in eight semiconductors; formation energies were 0.5 eV off for Schottky and Frenkel pairs, nearly all in halides, and a like calculation of neutral oxygen vacancies was 0.8 eV off."}, "notes": ["Charges from +1 to −1 were calculated, in a supercell of 48 atoms whose images lie 11.0 Å apart. There, at one mean-value k-point, away from Γ, VASP relaxed eight defect structures with PBEsol, and then, with r²SCAN, the best at each charge that the defect held. A relaxation stops, often at its first step in the second functional, once it is predicted to gain under 4 meV more in the first or 8 meV in the second, and that gain is counted. One that runs out of steps may have up to 50 meV left. The size correction (after Kumagai and Oba) uses a static permittivity of 12.7 to 14.9 by axis.", "H₂ is taken as no richer than at 1000 K and 1 bar, and all else is at 0 K."], "caution": "Some of these results are doubtful; see the notes after them.", "values": {"host_band_gap_eV": 1.37, "stable_charges": [1, -1], "further_charges_may_be_stable": true, "transition_levels": [{"charges": "+1/-1", "above_valence_band_eV": 1.34, "below_conduction_band_eV": 0.03}], "formation_energy_with_fermi_level_at_valence_band_top_eV": {"+1": 0.5, "-1": 3.19}, "formation_energy_with_fermi_level_in_mid_gap_eV": 1.18, "growth_for_these_energies": {"favours_the_defect": "most", "chemical_potentials_from_elements_at_0_K_eV": {"H": -0.71}, "in_equilibrium_with": ["H₂ gas at 1000 K and 1 bar"]}}, "structure": {"cell": {"a": 7.75, "c": 4.481}, "sites": [["Cd", "4a", 0, 0, 0], ["P", "8f", 0.4234, 0.25, 0.125]], "relaxed_in": "r²SCAN", "starting_structure": "a calculated one from the Alexandria database"}, "ground_state": {"method": "r²SCAN", "program": "our DFT code", "energy_above_hull_meV_per_atom": 20, "magnetic_order": "none"}, "notes_on_the_results": {"notes": ["Aligned by the mean electrostatic potential, HSE06's valence-band top lies 0.26 eV below r²SCAN's, and its conduction-band bottom 0.12 eV above r²SCAN's, whose gap is 0.99 eV with the supercell's settings. Unless it is said below, a deep level stays put while those edges move, so its depth changes by that edge's shift.", "The level (+1/−1) takes more than one electron at once, but there the charge 0 lies 0.00 eV higher by a hydrogen-like estimate, so near that a negative U isn't shown.", "At a charge of +1, it has 1 P at 1.39 Å. At a charge of −1, it has 2 Cd at 1.91 to 1.94 Å.", "The level (+1/−1) lies so near the conduction-band bottom that the charge −1 may not be stable. Only the nearest neighbours are listed, so longer bonds may be left out.", "The remaining notes are on the crystal's structure and ground state.", "The crystal lies 20 meV per atom above another structure of this formula, one from the Materials Project in space group P4_12_12.", "At its size, the gap in r²SCAN is typically 20 to 40% too narrow, by our tests, and can be under half the real one."]}, "run_times": {"this_property": ["Our DFT code, r²SCAN single point (6 atoms, 81 k-points): 5 s on 4 vCPUs (AMD EPYC).", "Our DFT code, HSE06 single point with band energies (6 atoms, 6×6×6 k-mesh, bands at 1 k-point): 45 s on 16 vCPUs (AMD EPYC).", "Our DFT code, r²SCAN single point with band energies (6 atoms, 192 k-points, bands at 4 k-points): 8 s on 4 vCPUs (AMD EPYC).", "Our DFT code, r²SCAN DFPT Γ-point phonons, permittivity and Born charges with their ground state (6 atoms, 108 k-points, 9×9×9 k-mesh for the density and further k-points of its own for the field's response): 92 s on 4 vCPUs (AMD EPYC).", "pydefect, finite-size charge corrections, 8 runs: 2 to 3 s each on 4 vCPUs (AMD EPYC), summing to 18 s.", "Its runs, timed or not, include those on the perfect crystal, and any on an element, but not those behind its hull of competing phases."]}}